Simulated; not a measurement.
{"formula": "SeO2", "space_group": "P4_2/mbc", "property": "phonon spectrum", "method": {"name": "harmonic phonons by finite displacements in r²SCAN+rVV10", "program": "The DFT code for the forces and phonopy 4.13 for the interpolation, with our own scripts for the force constants and sums", "known_error": "In our tests of r²SCAN on insulators without moments, the highest optical frequency at Γ, without any longitudinal shift, was typically 1.3% from the measured one (91 crystals) and the entropy at 298 K 1.2% (62), with nine in ten within about 6 and 4%, but one soft polar mode was 30% too low."}, "notes": ["The force constants are from frozen waves at 6 distinct wavevectors, on a superlattice that is at least 10 Å across.", "The LO–TO splitting is from Born charges and ε∞ found by perturbation theory with r²SCAN.", "The optical frequencies at Γ are without the shift of the longitudinal modes.", "The sums over the modes are given whether or not the crystal survives to each temperature, and leave out anharmonicity and thermal expansion.", "An instability between the calculated wavevectors could be missed, as could a weak one to a uniform strain.", "The Debye temperature is that of a Debye spectrum with the same mean frequency, and can lie far from the usual one, which rests on the sound waves.", "Wavevectors q are in the reciprocal axes of the conventional cell.", "The remaining notes are on the crystal's structure and ground state.", "The gap in r²SCAN+rVV10 is typically 20 to 30% too narrow, by our tests."], "caution": "Some of these results are doubtful; see the notes after them.", "values": {"has_imaginary_modes": false, "highest_frequency_cm-1": 945, "optical_frequencies_at_gamma_cm-1": [49, 49, 52, 58, 62, 95, 95, 101, 108, 118, 118, 120, 135, 136, 136, 139, 168, 177, 177, 193, 194, 194, 197, 209, 212, 248, 248, 257, 262, 268, 268, 270, 280, 287, 287, 291, 291, 291, 294, 312, 337, 342, 342, 357, 357, 495, 500, 500, 504, 521, 521, 526, 532, 599, 599, 603, 621, 690, 704, 704, 752, 874, 892, 892, 901, 903, 937, 937, 937], "highest_longitudinal_frequency_at_gamma_cm-1": 945, "frequencies_at_zone_boundary_cm-1": {"X": [30, 30, 30, 30, 54, 54, 61, 61, 89, 89, 113, 113, 113, 113, 130, 130, 133, 133, 144, 144, 193, 193, 195, 195, 196, 196, 197, 197, 250, 250, 256, 256, 276, 276, 279, 279, 281, 281, 288, 288, 303, 303, 338, 338, 342, 342, 352, 352, 497, 497, 502, 502, 521, 521, 529, 529, 599, 599, 618, 618, 697, 697, 757, 757, 885, 885, 904, 904, 932, 932, 941, 941], "M": [31, 31, 38, 38, 46, 46, 75, 75, 91, 91, 92, 92, 121, 121, 123, 123, 138, 138, 155, 155, 174, 174, 193, 193, 196, 196, 212, 212, 251, 251, 253, 253, 273, 273, 287, 287, 288, 288, 288, 288, 297, 297, 332, 332, 339, 339, 355, 355, 500, 500, 500, 500, 522, 522, 529, 529, 599, 599, 619, 619, 698, 698, 755, 755, 891, 891, 906, 906, 934, 934, 937, 937], "Z": [59, 59, 73, 73, 76, 76, 78, 78, 87, 87, 105, 105, 120, 120, 138, 138, 171, 171, 187, 187, 194, 194, 211, 211, 223, 223, 230, 230, 230, 230, 237, 237, 250, 250, 272, 272, 281, 281, 287, 287, 325, 325, 326, 326, 330, 330, 364, 364, 553, 553, 563, 563, 565, 565, 577, 577, 626, 626, 639, 639, 658, 658, 694, 694, 884, 884, 885, 885, 917, 917, 923, 923], "R": [66, 66, 73, 73, 73, 73, 81, 81, 96, 96, 104, 104, 119, 119, 129, 129, 179, 179, 180, 180, 192, 192, 205, 205, 218, 218, 227, 227, 234, 234, 245, 245, 262, 262, 265, 265, 280, 280, 281, 281, 324, 324, 325, 325, 346, 346, 350, 350, 556, 556, 563, 563, 566, 566, 573, 573, 632, 632, 640, 640, 660, 660, 676, 676, 885, 885, 904, 904, 910, 910, 920, 920], "A": [72, 72, 72, 72, 78, 78, 78, 78, 107, 107, 107, 107, 115, 115, 115, 115, 182, 182, 182, 182, 195, 195, 195, 195, 219, 219, 219, 219, 243, 243, 243, 243, 272, 272, 272, 272, 274, 274, 274, 274, 325, 325, 325, 325, 346, 346, 346, 346, 563, 563, 563, 563, 566, 566, 566, 566, 646, 646, 646, 646, 655, 655, 655, 655, 905, 905, 905, 905, 908, 908, 908, 908]}, "dispersion_cm-1": {"(ζ, 0, 0)": {"ζ = 0": [0, 0, 0, 49, 49, 52, 58, 62, 95, 96, 101, 108, 118, 118, 120, 135, 136, 136, 139, 168, 177, 178, 193, 194, 194, 197, 209, 212, 248, 248, 257, 262, 268, 269, 270, 280, 287, 291, 291, 291, 294, 312, 316, 337, 342, 346, 357, 357, 495, 500, 500, 504, 521, 521, 526, 532, 599, 603, 611, 621, 690, 704, 752, 764, 874, 892, 901, 903, 927, 937, 937, 945], "ζ = 1/4*": [14, 15, 30, 43, 45, 50, 57, 70, 84, 104, 104, 110, 116, 117, 122, 133, 134, 137, 138, 159, 183, 186, 193, 194, 195, 197, 206, 207, 249, 249, 256, 259, 271, 271, 274, 283, 284, 286, 288, 292, 295, 309, 325, 337, 344, 345, 353, 356, 495, 499, 501, 504, 521, 521, 527, 531, 599, 601, 614, 620, 692, 702, 753, 762, 878, 890, 902, 903, 928, 935, 939, 943], "ζ = 1/2": [30, 30, 30, 30, 54, 54, 61, 61, 89, 89, 113, 113, 113, 113, 130, 130, 133, 133, 144, 144, 193, 193, 195, 195, 196, 196, 197, 197, 250, 250, 256, 256, 276, 276, 279, 279, 281, 281, 288, 288, 303, 303, 338, 338, 342, 342, 352, 352, 497, 497, 502, 502, 521, 521, 529, 529, 599, 599, 618, 618, 697, 697, 757, 757, 885, 885, 904, 904, 932, 932, 941, 941]}, "(ζ, ζ, 0)": {"ζ = 0": [0, 0, 0, 49, 49, 52, 58, 62, 95, 96, 101, 108, 118, 118, 120, 135, 136, 136, 139, 168, 177, 178, 193, 194, 194, 197, 209, 212, 248, 248, 257, 262, 268, 269, 270, 280, 287, 291, 291, 291, 294, 312, 316, 337, 342, 346, 357, 357, 495, 500, 500, 504, 521, 521, 526, 532, 599, 603, 611, 621, 690, 704, 752, 764, 874, 892, 901, 903, 927, 937, 937, 945], "ζ = 1/4*": [16, 21, 38, 43, 45, 47, 56, 71, 82, 102, 103, 110, 111, 120, 120, 131, 134, 137, 138, 161, 175, 193, 194, 195, 197, 197, 197, 211, 249, 250, 255, 257, 272, 274, 277, 281, 285, 288, 290, 290, 294, 307, 327, 337, 341, 348, 350, 356, 496, 500, 500, 503, 521, 522, 528, 530, 599, 600, 616, 620, 693, 701, 754, 760, 882, 892, 903, 905, 928, 936, 938, 941], "ζ = 1/2": [31, 31, 38, 38, 46, 46, 75, 75, 91, 91, 92, 92, 121, 121, 123, 123, 138, 138, 155, 155, 174, 174, 193, 193, 196, 196, 212, 212, 251, 251, 253, 253, 273, 273, 287, 287, 288, 288, 288, 288, 297, 297, 332, 332, 339, 339, 355, 355, 500, 500, 500, 500, 522, 522, 529, 529, 599, 599, 619, 619, 698, 698, 755, 755, 891, 891, 906, 906, 934, 934, 937, 937]}, "(0, 0, ζ)": {"ζ = 0": [0, 0, 0, 49, 49, 52, 58, 62, 95, 95, 101, 108, 118, 118, 120, 135, 136, 136, 151, 168, 177, 177, 193, 194, 194, 197, 209, 212, 248, 248, 257, 262, 268, 268, 280, 287, 287, 291, 291, 291, 294, 312, 337, 342, 342, 357, 357, 358, 495, 500, 500, 521, 521, 526, 532, 599, 599, 603, 621, 687, 690, 704, 704, 752, 874, 892, 892, 901, 903, 937, 937, 937], "ζ = 1/4*": [9, 9, 61, 64, 78, 78, 79, 81, 86, 95, 95, 117, 124, 124, 128, 152, 153, 158, 158, 170, 172, 172, 192, 202, 202, 211, 215, 215, 248, 250, 250, 254, 266, 266, 274, 274, 283, 292, 293, 308, 308, 310, 314, 338, 338, 341, 359, 362, 532, 532, 539, 544, 546, 549, 549, 591, 593, 593, 611, 690, 691, 691, 693, 717, 876, 889, 889, 895, 906, 930, 930, 931], "ζ = 1/2": [59, 59, 73, 73, 76, 76, 78, 78, 87, 87, 105, 105, 120, 120, 138, 138, 171, 171, 187, 187, 194, 194, 211, 211, 223, 223, 230, 230, 230, 230, 237, 237, 250, 250, 272, 272, 281, 281, 287, 287, 325, 325, 326, 326, 330, 330, 364, 364, 553, 553, 563, 563, 565, 565, 577, 577, 626, 626, 639, 639, 658, 658, 694, 694, 884, 884, 885, 885, 917, 917, 923, 923]}}, "density_of_states": {"bin_width_cm-1": 50, "percent_of_modes": [3, 11, 10, 10, 7, 15, 9, 2, 0, 0, 7, 6, 4, 4, 1, 1, 0, 4, 8]}, "mean_frequency_cm-1": 367, "mean_frequency_by_element_cm-1": {"Se": 238, "O": 431}, "debye_temperature_of_the_mean_frequency_K": 704, "widest_gap_cm-1": 130, "branch_groups": [{"branches": 48, "range_cm-1": [0, 365], "kinetic_energy_percent": {"O": 58, "Se": 42}}, {"branches": 16, "range_cm-1": [495, 764], "kinetic_energy_percent": {"O": 85, "Se": 15}}, {"branches": 8, "range_cm-1": [874, 945], "kinetic_energy_percent": {"O": 85, "Se": 15}}], "zero_point_energy_meV_per_atom": 68.2, "vibrational_free_energy_meV_per_atom": {"50 K": 68, "100 K": 65, "200 K": 54, "298 K": 34, "600 K": -60, "1000 K": -241}, "vibrational_entropy_J_per_K_mol_atoms": {"50 K": 2.5, "100 K": 7.0, "200 K": 15.4, "298 K": 22.3, "600 K": 37.0, "1000 K": 49.0}, "isochoric_heat_capacity_J_per_K_mol_atoms": {"50 K": 4.1, "100 K": 9.2, "200 K": 15.4, "298 K": 18.8, "600 K": 22.8, "1000 K": 24.1}, "isochoric_specific_heat_at_298_K_J_per_g_K": 0.507, "mean_on_site_force_constant_N_per_m": {"Se": 482, "O": 242}, "rms_displacement_along_one_axis_at_298_K_Å": null, "rms_displacement_along_one_axis_at_0_K_Å": null, "rms_displacement_by_axis_at_298_K_Å": null}, "measured": ["Measured: heat capacity 58.1 J/(mol K) (tetragonal, 298.15 K).", "Measured: heat capacity 58 J/(mol K).", "Measured: standard entropy 66.72 J/(mol K) (298 K).", "Measured: standard entropy 15.94 cal/(mol K) (298 K).", "Measured: standard entropy 67.49 J/(mol K) (298.15 K, low-temperature calorimetry)."], "structure": {"cell": {"a": 8.283, "c": 5.065}, "sites": [["Se", "8h", 0.1352, 0.207, 0], ["O", "8g", 0.3622, 0.8622, 0.25], ["O", "8h", 0.0586, 0.8278, 0]], "relaxed_in": "r²SCAN+rVV10", "starting_structure": "a calculated one from the Materials Project"}, "ground_state": {"method": "r²SCAN+rVV10", "program": "dft", "energy_above_hull_meV_per_atom": 0, "magnetic_order": "none"}, "notes_on_the_results": {"notes": ["No mode is imaginary at the wavevectors that were calculated. Between them the interpolation dips to 18i cm⁻¹ in a few modes, which is probably its own error. Calculated directly at q = (0, 0, 1/6), where it gave 18i, the lowest mode is 21 cm⁻¹.", "The zone's boundary is listed only where a wave doubles the cell. The softest mode there has 69% of its kinetic energy on Se and 31% on O, and moves the atoms mostly perpendicular to c.", "The displacements are unsettled and may be far off, and the sums at 50 to 200 K are less sure than the rest, since they rest on the longest waves, which the interpolation makes too soft.", "The dispersion's lines are in the reciprocal axes of the conventional cell, and run from Γ up to the wave that doubles the primitive cell. A point with * is interpolated, which is least sure for the lowest branches, and can make a real mode imaginary. At ζ = 0 the longitudinal modes have their shift for that direction. Here the interpolation may well make the lowest modes too soft.", "The remaining notes are on the crystal's structure and ground state.", "The crystal's relaxation began in space group Pbam with 24 atoms in the primitive cell, and ended within 0.03 Å of the higher symmetry of space group P4_2/mbc."]}, "run_times": {"this_property": ["r²SCAN+rVV10 single point, 2 runs (24 atoms): 37 s (54 k-points) and 45 s (32 k-points) on 4 vCPUs.", "r²SCAN+rVV10 single point, 53 runs: from 51 s (24 atoms, 32 k-points) to 9.5 min (144 atoms, 9 k-points) on 16 vCPUs (AMD EPYC), summing to 2.1 h.", "r²SCAN DFPT permittivity and Born charges with their ground state (24 atoms, 24 k-points, 96-point k-mesh for the field's response in a reduced basis): 4.7 min on 16 vCPUs (AMD EPYC).", "phonopy, phonon spectrum and thermal properties from given force constants (24 atoms): 4 s on 4 vCPUs (AMD EPYC).", "phonopy, phonon density of states from given force constants (24 atoms): 2 s on 4 vCPUs (AMD EPYC).", "phonopy, phonon dispersion from given force constants (24 atoms): 2 s on 4 vCPUs (AMD EPYC).", "Together these used 34 vCPU-hours."]}}